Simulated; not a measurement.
{"formula": "La3Fe2Si7", "space_group": "Cmmm", "property": "electric field gradients and quadrupole couplings", "method": {"name": "r²SCAN", "program": "dft", "known_error": "In our tests on 74 crystals, none a known magnet or with a U, 83 quadrupole couplings lay typically 10% from the measured ones, but small ones can be far off, and in four salts with nearly degenerate d orbitals Fe's Mössbauer splittings were mostly 1.6 to 3 times too large."}, "notes": ["The gradients are for atoms at rest. Vzz is the tensor's principal value of largest size. A coupling is the size of eQVzz/h, for the isotope's tabulated quadrupole moment Q (Stone, IAEA, INDC(NDS)-0833, 2021). A site's number counts its element's sites in the structure's order.", "The gradients are those of the magnetic state, whose order, uneven filling of the orbitals or slight distortion can give a site a gradient or an asymmetry that the structure's symmetry forbids. Where it makes a site's atoms differ, the largest is given. An NQR line leaves out the hyperfine field of that order, which would split it.", "The remaining notes are on the crystal's structure and ground state.", "r²SCAN puts the magnetic metals Cr, Fe and Co too low in energy beside many of their compounds, so one that has been made can seem unstable, most of all where that element is among its competing phases.", "r²SCAN can give a metal moments that are too large, or that the real one lacks, and can choose the wrong order."], "caution": "Some of these results are doubtful; see the notes after them.", "values": {"sites": {"La1": {"Vzz_1e21_V_per_m2": -4.5, "asymmetry": 0.79, "Vzz_axis": "along b (towards a neighbouring Fe)", "isotope": "139La", "quadrupole_coupling_size_MHz": 22.4, "highest_NQR_line_MHz": 4.48}, "La2": {"Vzz_1e21_V_per_m2": 3.05, "asymmetry": 0.74, "Vzz_axis": "along b", "isotope": "139La", "quadrupole_coupling_size_MHz": 15.2, "highest_NQR_line_MHz": 3.07}, "Fe": {"Vzz_1e21_V_per_m2": 2.12, "asymmetry": 0.49}, "Si1": {"Vzz_1e21_V_per_m2": 4.58, "asymmetry": 0.25}, "Si2": {"Vzz_1e21_V_per_m2": 3.58, "asymmetry": 0.38}, "Si3": {"Vzz_1e21_V_per_m2": 7.81, "asymmetry": 0.28}, "Si4": {"Vzz_1e21_V_per_m2": 6.63, "asymmetry": 0.2}}}, "structure": {"cell": {"a": 4.171, "b": 25.448, "c": 4.283}, "sites": [["La", "2a", 0, 0, 0], ["La", "4j", 0, 0.3158, 0.5], ["Fe", "4i", 0, 0.1263, 0], ["Si", "2c", 0.5, 0, 0.5], ["Si", "4i", 0, 0.2205, 0], ["Si", "4i", 0, 0.4103, 0], ["Si", "4j", 0, 0.0894, 0.5]], "relaxed_in": "r²SCAN", "starting_structure": "a guess, made by putting other elements into a structure that a learned potential had relaxed, and scaling its cell"}, "ground_state": {"method": "r²SCAN", "program": "dft", "energy_above_hull_meV_per_atom": 156, "magnetic_order": "antiferromagnetic"}, "notes_on_the_results": {"notes": ["At La1, a coarser mesh of k-points changes the gradient by 6%.", "At Fe, Si1, Si2, Si3 and Si4, a coarser mesh of k-points may change the gradient by up to a quarter, or by 0.04 × 10²¹ V/m² where it is small."]}, "run_times": {"this_property": ["r²SCAN single point with electric field gradients, 2 runs (24 atoms, spin-polarised): 90 s (189 k-points) and 3.2 min (484 k-points) on 16 vCPUs."]}}